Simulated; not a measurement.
{"material": "amorphous SiO₂/largely crystalline HfO₂ with an oxide layer of 75% Ca and 25% Ra", "family": "dipole layers between amorphous silica and largely crystalline hafnia", "design": {"dopant": "Ca", "codopant": "Ra", "share": 25}, "added_cations_1e14_per_cm2": {"Ca": 5.44, "Ra": 1.81}, "method": "Learned potentials made this structure. NEP89 quenched the two films, and PET-MAD relaxed them, and then, with every mass set to 25 u, melted the middle of the stack at 5000 K, held it at 3200 K for 4.5 ps, cooled it to 1400 K in 9 ps and then to 100 K, and relaxed it. r²SCAN at 500 eV (PAW, Γ point, dipole correction) then relaxed it for up to 12 steps, towards 0.12 eV/Å. Atoms tagged 0 stayed where the potentials put them, and those tagged 2 moved as one body. The undoped stacks' and crystalline oxides' values were calculated beforehand in the DFT code, with the same PAW files. A threshold shift is the vacuum step of a blank, which is the same stack with a layer of HfO₂, less this stack's.", "check_against_measurements": "This method missed its check: for six elements, differences between mean shifts were 0.32 V off, where 0.25 was allowed and predicting no change gives 0.44. That supports a large change's direction, and not its size. The other quantities are unchecked. No measured shift was compared for Ca. No measured shift was compared for Ra.", "limits": "There is no silicon channel, gate metal or fixed charge, and the layer was put at the interface by hand. The potentials have no explicit long-range electrostatics. PET-MAD's energies favour large dipoles more than r²SCAN's do, so it probably exaggerates differences between layers. The slab's free faces can set its gap. The melt's height is fixed by an assumed volume for each oxide, which the added thickness mostly repeats.", "note": "This is one small glass. Its step scatters from glass to glass by 0.6 to 1.2 V, depending on the layer, so only the mean of many is a prediction. A state's shares are as the DFT code divides it among the atoms, and another division would give other shares.", "zero_of_the_shifts": "The blank only adds HfO₂ to HfO₂, which should shift nothing, yet its vacuum step lies 0.26 ± 0.05 V from that of the stack with no layer, for an unknown cause. So the zero of these shifts is unsure by about that much, and those from the blank were mostly more negative than the measured ones.", "threshold_shift_of_all_cells_V": {"mean": -1.107, "standard_error": 0.083, "cells": 127, "mean_from_the_stack_with_no_layer": -0.846}, "r2SCAN": {"vacuum_step_hafnia_less_silica_eV": -1.582, "slab_gap_eV": 3.118, "highest_filled_state_shares": {"O": 0.94, "Si": 0.03, "Hf": 0.0, "Ra": 0.0, "Ca": 0.03}, "lowest_empty_state_shares": {"O": 0.42, "Si": 0.0, "Hf": 0.58, "Ra": 0.0, "Ca": 0.0}, "threshold_shift_V": 0.815, "largest_force_left_eV_per_angstrom": 0.086, "dopants": {"Ca": {"effective_coordination_number": 5.13, "oxygen_bond_angstrom": 2.348, "share_of_its_oxygens_on_Si": 0.48, "share_of_its_oxygens_on_Hf": 0.63}, "Ra": {"effective_coordination_number": 6.1, "oxygen_bond_angstrom": 2.862, "share_of_its_oxygens_on_Si": 0.31, "share_of_its_oxygens_on_Hf": 0.69}}, "Si_O_Si_bridges": 42, "oxygens_on_one_Si": 12, "O_O_bonds": 0}, "structure_from_the_learned_potentials": {"cell_angstrom": [10.5, 10.5, 29.0], "elements": "O Si Si O O Si Si O O Si O O O O O O Si Si O O O O O Si O O O O O Si O O Si Si Si O O O O O Si O Si O O Si O Si O O O O O O Si Si Si O Si O Si O O O O O Si Si Si O O O O O Hf O O O O O Hf O Hf O Hf O O O O Hf O O O O O Hf O Hf Hf O Hf O O Hf Hf O O O O Hf O O Hf O O Hf Hf O Hf Hf O Hf Hf O O O Hf O O O O Hf O Hf O O Hf Hf O O O O O O Ra O O Ca Ca Ca Ca O O O Ca Ra O O Ca O", "tags": "1000100101101101111100110000111110100111001011001001100111001011001001112222122121212212112222211222212112121122122112121111112121122112221111111111111111111111", "positions_angstrom": [[6.003, 4.079, 15.435], [0.858, 0.258, 6.783], [0.683, 7.931, 6.435], [0.767, 7.976, 8.065], [3.816, 6.404, 12.542], [5.648, 7.048, 6.69], [1.409, 3.101, 6.848], [6.027, 7.993, 11.983], [6.904, 7.275, 5.637], [1.822, 1.689, 12.38], [1.564, 0.058, 12.48], [8.52, 2.298, 8.311], [5.656, 3.272, 12.461], [8.491, 10.073, 11.963], [2.857, 6.079, 8.155], [3.67, 8.901, 12.087], [2.172, 6.356, 12.294], [6.088, 1.773, 12.052], [8.769, 7.692, 11.323], [1.903, 8.987, 10.351], [10.346, 3.455, 6.59], [1.143, 9.414, 5.901], [4.936, 3.662, 17.7], [8.51, 9.162, 10.62], [4.306, 6.373, 6.034], [8.108, 4.556, 7.089], [7.948, 8.412, 7.722], [8.141, 2.042, 5.837], [6.905, 9.529, 14.094], [7.735, 2.67, 9.721], [9.716, 5.2, 11.879], [0.85, 4.034, 10.4], [4.56, 7.598, 11.636], [8.178, 8.204, 6.101], [8.07, 0.02, 13.487], [1.36, 10.481, 8.306], [1.685, 6.778, 5.907], [2.585, 2.144, 13.705], [7.086, 9.342, 9.758], [3.901, 6.814, 17.664], [8.206, 0.493, 6.391], [6.148, 6.028, 7.838], [10.214, 3.686, 11.442], [6.993, 0.261, 7.486], [0.422, 5.134, 20.023], [2.081, 9.125, 11.942], [1.627, 2.932, 8.435], [8.802, 3.104, 6.914], [9.878, 9.458, 9.772], [5.395, 8.51, 7.419], [6.852, 3.969, 9.34], [8.871, 3.046, 10.832], [4.423, 6.962, 10.119], [9.749, 0.4, 6.905], [2.838, 5.842, 6.561], [2.175, 3.284, 9.897], [8.474, 6.106, 11.204], [7.398, 5.835, 12.393], [6.639, 9.308, 8.154], [1.596, 1.596, 6.215], [5.964, 2.924, 16.618], [2.412, 4.269, 6.275], [2.46, 2.054, 10.916], [6.771, 1.664, 10.524], [9.667, 7.594, 5.912], [8.064, 9.692, 5.396], [3.235, 5.925, 9.696], [0.899, 9.18, 9.156], [7.376, 5.182, 8.406], [8.292, 5.913, 9.578], [0.337, 2.523, 12.444], [3.44, 4.31, 9.926], [4.559, 6.676, 21.792], [4.229, 8.426, 23.603], [3.081, 10.176, 23.177], [7.038, 4.926, 23.557], [3.973, 9.294, 16.148], [9.482, 8.429, 23.6], [7.081, 10.18, 21.598], [2.24, 3.091, 18.255], [0.417, 1.426, 22.071], [9.306, 4.224, 14.812], [5.674, 4.925, 22.079], [6.625, 6.335, 17.483], [3.084, 3.176, 23.175], [1.786, 4.932, 23.553], [8.378, 1.542, 19.571], [7.087, 6.67, 21.596], [3.14, 8.869, 19.078], [9.14, 10.145, 19.551], [4.557, 3.176, 21.784], [4.555, 10.179, 21.793], [9.808, 6.68, 21.788], [1.784, 1.426, 23.543], [9.481, 4.932, 23.604], [1.921, 10.428, 19.432], [0.958, 8.099, 15.662], [8.337, 6.676, 23.18], [5.672, 1.428, 22.082], [9.479, 1.422, 23.599], [8.335, 3.177, 23.186], [5.018, 0.682, 12.348], [1.831, 3.18, 21.591], [3.916, 3.105, 19.443], [2.145, 4.989, 17.605], [7.087, 3.177, 21.599], [0.303, 1.038, 19.93], [9.807, 3.18, 21.795], [9.275, 10.434, 14.596], [9.629, 8.745, 16.051], [9.801, 10.176, 21.782], [7.04, 8.426, 23.549], [5.066, 5.767, 16.355], [1.831, 10.173, 21.59], [1.836, 6.676, 21.591], [7.259, 3.186, 19.465], [7.006, 6.573, 19.422], [4.226, 1.431, 23.603], [2.442, 8.496, 16.994], [3.083, 6.675, 23.178], [3.179, 4.98, 15.869], [3.524, 6.982, 19.705], [10.182, 6.829, 19.209], [3.223, 5.036, 19.539], [0.321, 8.72, 19.932], [1.706, 5.129, 13.17], [0.422, 4.93, 22.076], [0.294, 4.495, 17.172], [1.788, 8.428, 23.548], [7.423, 1.521, 13.203], [1.572, 6.897, 18.381], [8.335, 10.176, 23.179], [7.038, 1.43, 23.558], [7.015, 7.516, 13.644], [5.538, 1.469, 16.148], [4.228, 4.922, 23.598], [0.421, 8.43, 22.072], [5.67, 8.428, 22.079], [7.416, 3.024, 17.397], [9.516, 7.158, 17.354], [5.879, 4.843, 20.01], [9.049, 9.978, 17.604], [5.699, 1.964, 19.805], [1.454, 10.16, 17.504], [0.285, 2.214, 15.394], [5.648, 6.752, 14.767], [8.431, 5.061, 19.21], [7.504, 3.862, 13.591], [0.03, 6.039, 14.353], [4.747, 0.078, 14.401], [3.844, 4.077, 13.649], [8.747, 7.481, 14.723], [8.336, 8.13, 19.612], [2.002, 6.322, 10.678], [8.562, 5.109, 16.768], [5.58, 10.12, 18.155], [1.432, 7.797, 12.696], [5.428, 7.878, 19.89], [0.079, 3.17, 19.164], [3.352, 1.188, 19.607]]}, "structure_after_r2SCAN": {"cell_angstrom": [10.5, 10.5, 29.0], "elements": "O Si Si O O Si Si O O Si O O O O O O Si Si O O O O O Si O O O O O Si O O Si Si Si O O O O O Si O Si O O Si O Si O O O O O O Si Si Si O Si O Si O O O O O Si Si Si O O O O O Hf O O O O O Hf O Hf O Hf O O O O Hf O O O O O Hf O Hf Hf O Hf O O Hf Hf O O O O Hf O O Hf O O Hf Hf O Hf Hf O Hf Hf O O O Hf O O O O Hf O Hf O O Hf Hf O O O O O O Ra O O Ca Ca Ca Ca O O O Ca Ra O O Ca O", "tags": "1000100101101101111100110000111110100111001011001001100111001011001001112222122121212212112222211222212112121122122112121111112121122112221111111111111111111111", "positions_angstrom": [[5.705, 4.223, 15.163], [0.858, 0.258, 6.783], [0.683, 7.931, 6.435], [0.767, 7.976, 8.065], [3.671, 6.385, 12.485], [5.648, 7.048, 6.69], [1.409, 3.101, 6.848], [5.909, 8.04, 11.858], [6.904, 7.275, 5.637], [1.707, 1.66, 12.373], [1.401, 0.038, 12.456], [8.52, 2.298, 8.311], [5.486, 3.253, 12.274], [8.48, 10.148, 11.889], [2.857, 6.079, 8.155], [3.54, 8.889, 12.203], [2.028, 6.333, 12.226], [5.95, 1.764, 11.882], [8.692, 7.733, 11.322], [1.896, 8.992, 10.357], [10.346, 3.455, 6.59], [1.143, 9.414, 5.901], [4.72, 3.77, 17.489], [8.496, 9.195, 10.584], [4.306, 6.373, 6.034], [8.108, 4.556, 7.089], [7.948, 8.412, 7.722], [8.141, 2.042, 5.837], [6.802, 9.597, 13.942], [7.72, 2.663, 9.708], [9.65, 5.246, 11.839], [0.733, 4.0, 10.371], [4.425, 7.62, 11.636], [8.178, 8.204, 6.101], [7.96, 0.102, 13.372], [1.36, 10.481, 8.306], [1.685, 6.778, 5.907], [2.54, 2.062, 13.672], [7.071, 9.356, 9.743], [3.703, 6.974, 17.409], [8.206, 0.493, 6.391], [6.148, 6.028, 7.838], [10.139, 3.71, 11.472], [6.993, 0.261, 7.486], [0.302, 5.319, 19.758], [1.962, 9.11, 11.96], [1.627, 2.932, 8.435], [8.802, 3.104, 6.914], [9.874, 9.452, 9.753], [5.395, 8.51, 7.419], [6.852, 3.969, 9.34], [8.783, 3.057, 10.885], [4.286, 7.007, 10.116], [9.749, 0.4, 6.905], [2.838, 5.842, 6.561], [2.092, 3.281, 9.917], [8.423, 6.142, 11.16], [7.28, 5.864, 12.272], [6.639, 9.308, 8.154], [1.596, 1.596, 6.215], [5.726, 3.081, 16.356], [2.412, 4.269, 6.275], [2.345, 2.035, 10.917], [6.718, 1.632, 10.406], [9.667, 7.594, 5.912], [8.064, 9.692, 5.396], [3.14, 5.929, 9.706], [0.899, 9.18, 9.156], [7.376, 5.182, 8.406], [8.292, 5.948, 9.536], [0.258, 2.532, 12.462], [3.345, 4.323, 9.992], [4.465, 6.904, 21.504], [4.135, 8.653, 23.315], [2.986, 10.404, 22.89], [6.944, 5.154, 23.269], [3.773, 9.416, 15.887], [9.388, 8.657, 23.313], [6.986, 10.407, 21.31], [1.981, 3.272, 18.048], [0.322, 1.654, 21.783], [9.093, 4.309, 14.621], [5.579, 5.153, 21.791], [6.436, 6.419, 17.228], [2.989, 3.404, 22.887], [1.691, 5.159, 23.266], [8.222, 1.809, 19.284], [6.992, 6.898, 21.308], [2.951, 9.03, 18.82], [8.94, 10.364, 19.318], [4.462, 3.404, 21.496], [4.461, 10.407, 21.505], [9.713, 6.908, 21.5], [1.69, 1.654, 23.256], [9.387, 5.159, 23.316], [1.722, 10.59, 19.105], [0.798, 8.143, 15.464], [8.242, 6.904, 22.893], [5.577, 1.656, 21.794], [9.385, 1.65, 23.311], [8.24, 3.405, 22.898], [4.891, 0.648, 12.102], [1.737, 3.408, 21.303], [3.688, 3.244, 19.209], [1.961, 5.166, 17.394], [6.992, 3.405, 21.311], [0.156, 1.262, 19.643], [9.713, 3.408, 21.507], [9.15, 10.543, 14.486], [9.507, 8.889, 15.871], [9.707, 10.404, 21.494], [6.946, 8.654, 23.261], [4.86, 5.941, 16.096], [1.737, 10.401, 21.302], [1.741, 6.904, 21.303], [7.049, 3.41, 19.158], [6.888, 6.79, 19.125], [4.131, 1.659, 23.315], [2.274, 8.621, 16.744], [2.989, 6.903, 22.891], [2.985, 5.127, 15.654], [3.393, 7.166, 19.446], [10.036, 7.028, 18.995], [3.089, 5.213, 19.287], [0.173, 8.947, 19.665], [1.559, 5.081, 13.061], [0.328, 5.158, 21.788], [0.112, 4.762, 16.898], [1.694, 8.656, 23.26], [7.252, 1.556, 13.065], [1.397, 7.072, 18.158], [8.24, 10.403, 22.892], [6.943, 1.658, 23.27], [6.939, 7.605, 13.489], [5.328, 1.633, 15.865], [4.133, 5.15, 23.31], [0.326, 8.658, 21.785], [5.575, 8.655, 21.791], [7.186, 3.234, 17.103], [9.282, 7.341, 17.201], [5.749, 5.096, 19.74], [8.846, 10.144, 17.402], [5.525, 2.165, 19.597], [1.199, 10.276, 17.198], [0.174, 2.294, 15.38], [5.5, 6.956, 14.576], [8.295, 5.23, 18.962], [7.329, 3.887, 13.415], [-0.06, 6.055, 14.319], [4.544, 0.181, 14.187], [3.719, 4.041, 13.523], [8.643, 7.553, 14.601], [8.184, 8.356, 19.423], [1.853, 6.324, 10.612], [8.387, 5.286, 16.502], [5.372, 10.353, 17.931], [1.282, 7.763, 12.644], [5.309, 8.072, 19.583], [-0.2, 3.4, 18.907], [3.212, 1.305, 19.179]]}, "run_times": ["melt and quench of 2 cells with the learned potential PET-MAD, 64 runs (160 atoms): 3,443 to 6,582 s each on 4 vCPUs (AMD EPYC, Intel Xeon).", "r²SCAN relaxation, 127 runs (160 atoms): 231 to 2,718 s each on 16 vCPUs (AMD EPYC, Intel Xeon).", "HSE06 single point, 4 runs (160 atoms): 812 to 946 s each on 16 vCPUs (Intel Xeon)."]}